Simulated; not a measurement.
{"formula": "PbIn2CrF8", "space_group": "P-1", "property": "refractive index and optical absorption", "method": {"name": "r²SCAN+U by independent particles, moved to HSE06's gap, without excitons, local fields, phonons or spin–orbit coupling", "program": "dft", "known_error": "We have no test on magnets, and in our tests on 54 other crystals with direct gaps over 1.2 eV, it missed the refractive index measured below the gap by 3% on average."}, "notes": ["In a magnet one shift for all transitions is crude, and those within an ion's own shell, which colour many such crystals, are missing. If p, d or f levels of Pb form a band edge, spin–orbit coupling mixes them, which can brighten a weak or forbidden transition, though not one that parity forbids, and can shrink the spread between polarisations.", "Spin–orbit coupling, which is left out, narrows the band gap by an estimated 0.06 eV, and may move the onsets by as much.", "The onsets share the error of HSE06's gap. In our tests on 44 magnetic insulators of 3d metals, HSE06 missed the measured gap, mostly an edge of absorption, by 0.7 eV on average, and was usually too wide.", "Coordinates of k are in the reciprocal axes of the conventional cell.", "The remaining notes are on the crystal's structure and ground state.", "In our tests on five chlorides and bromides, the gap in r²SCAN with a U was up to 1.5 eV too narrow. We have tested no fluoride, whose gap may be several eV too narrow.", "r²SCAN+U can choose the wrong magnetic order, or give one to a crystal that really has none."], "caution": "The crystal's structure or ground state is in some doubt; see the notes after the results.", "structure": {"cell": {"a": 5.252, "b": 5.513, "c": 6.429, "alpha": 91.87, "beta": 93.02, "gamma": 92.4}, "sites": [["Pb", "1a", 0, 0, 0], ["In", "2i", 0.459, 0.5404, 0.715], ["Cr", "1b", 0, 0, 0.5], ["F", "2i", 0.1034, 0.7358, 0.6745], ["F", "2i", 0.1671, 0.2302, 0.7117], ["F", "2i", 0.3703, 0.1039, 0.2363], ["F", "2i", 0.3026, 0.6051, 0.0356]], "relaxed_in": "r²SCAN+U (U = 1 eV on Cr)", "starting_structure": "a calculated one from the Alexandria database"}, "values": {"refractive_index_at_long_wavelengths": 1.74, "electronic_permittivity": 3.03, "refractive_index_at_589_nm": 1.78, "refractive_index_at_589_nm_by_polarisation": {"at 37° from a": 1.71, "at 39° from b": 1.73, "along c": 1.91}, "birefringence_at_long_wavelengths": 0.164, "birefringence_at_589_nm": 0.2, "abbe_number": 23, "onset_of_direct_absorption_at_1_per_μm_eV": 3.63, "onset_above_band_gap_eV": 0.45, "onset_of_direct_absorption_at_10_per_μm_eV": 4.58, "direct_absorption_at_589_nm_per_μm": 0, "efficiency_of_an_ideal_solar_cell_0.5_μm_thick_by_direct_absorption_percent": 0.8}, "ground_state": {"method": "r²SCAN+U", "program": "dft", "energy_above_hull_meV_per_atom": 78, "magnetic_order": "ferromagnetic", "kind_of_order_is_decided_in_this_method": false}, "notes_on_the_results": {"notes": ["Every transition is moved up by 1.24 eV, which makes the least direct gap 3.31 eV, as in HSE06. The band gap in HSE06 is 3.17 eV, and without phonons nothing is absorbed between the two.", "The transition across r²SCAN+U's least direct gap, at the zone-boundary point k = (0, 0.5, −0.5), is forbidden or nearly so: its Kane energy 2|p|²/m is under 0.01 eV. The first transition at that point whose mean Kane energy is 1 eV or more lies 0.90 eV higher.", "Direct absorption that is under 1 per μm, but can still matter in a thick piece, begins at the least direct gap of 3.31 eV.", "Some polarisation reaches 1 per μm at 3.53 eV, and at 4.20 eV all of them do, a spread of 0.68 eV. The first polarisation lies at 44° from a and the last at 35° from a, 9° apart. In between, the strongest absorption falls back to 1.9 per μm, at 3.88 eV.", "Up to 10 eV, the mean ε₂, smoothed by 0.1 eV, has peaks of 2.6 at 5.0 eV, 2.0 at 6.5 eV and 2.6 at 8.1 eV.", "Sunlight (AM1.5G) offers 1.1 mA/cm² above the band gap of 3.17 eV, of which a film 500 nm thick on a mirror, with no reflection at its front, absorbs 0.3 by direct transitions. With only the radiative loss of a perfect absorber with that gap, a film's efficiency would be 0.8%.", "The remaining notes are on the crystal's structure and ground state.", "The magnetic order is undecided, since the lowest states are too close to rank with confidence.", "The gap depends on the order: in r²SCAN+U and on the same k-points, another state, with opposed spins and no net moment, has a gap that is 0.11 eV wider."]}, "run_times": {"this_property": ["HSE06 single point with band energies (12 atoms, 40 k-points, bands at 5 k-points, spin-polarised): 36 s on 16 vCPUs (Intel Xeon).", "r²SCAN+U single point with independent-particle optics (12 atoms, 224 k-points, 101 bands, k·p interpolation between the k-points, spin-polarised): 84 s on 16 vCPUs (Intel Xeon).", "r²SCAN+U single point with independent-particle optics (12 atoms, 224 k-points, 1 k-point for the optics, 24 empty bands, spin-polarised): 1.9 min on 16 vCPUs (Intel Xeon).", "Together these used 62 vCPU-minutes."]}}